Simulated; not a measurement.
{"what": "The least recoil energy that knocks O off a surface, as in sputtering and in the ion step of plasma atomic layer etching", "surface": "bare α-Al₂O₃(0001)", "kick": "It's given to the O atom, 50° from the outward normal, towards one azimuth that was drawn at random from those with no atom straight ahead.", "series": "Other records change the material, its ending, the modifier, its coverage, the kicked atoms or the angle.", "method": "Born–Oppenheimer molecular dynamics in plane-wave PAW DFT, with r²SCAN in VASP, a cutoff of 400 eV and no dipole correction. It has Γ alone, Gaussian smearing of 0.08 eV, whose free energy it follows, and the PAW files Al and O.", "search": "The kicked atoms are given one common velocity, and the rest start still, at 0 K. Velocity Verlet moves them on VASP's forces, with no thermostat and a time step that keeps each move under about 0.1 Å. As bonds stretch, the electrons are solved again from spin-polarised starts, and a lower state is taken. A trial near the threshold then goes back to about where that state became the lower. The energy that it still gains is added to the outward motion of the kicked atoms and their ligands. A trial ends once the leading atom has turned back, or has come clear, with whatever it carries, by 2.5 Å more than the covalent radii's sum and at least 4 Å, or by 0.8 Å less once it's over the whole slab and pulled by under 0.2 eV/Å. One that does neither in 1.6 ps or 700 steps, or that nears the slab's next image, counts as not leaving. One that is clear counts as leaving if it has energy to spare. That is its kinetic energy along the normal, less the binding that remains and the numerical drift of the total energy, of which a hot molecule, or one with atoms that weren't kicked, is charged only its rise's share. The binding comes from the slab and the fragment calculated apart, each neutral and as it stands. Kicks are tried until one that takes it off and one that doesn't lie within 6%. That assumes that a stronger kick never does less, which can fail where the atom runs into others or can take them with it. Where that seemed likely, a weaker kick was tried too.", "limits": "This is one site and one direction, and counts only the first flight. What leaves is taken to be neutral, and the electrons stay in their lowest state that was found. Their total spin is free to change, which a real flight may be too quick for, and would then cost more. There are no vibrations, which would spread the threshold, and no spin–orbit coupling, which would lower it for a heavy open-shell atom. It isn't the ion energy at which sputtering begins, since an ion passes on only part of its energy, and that has to be turned outwards.", "check_against_measurements": "Three thresholds in r²SCAN were checked against electron-beam damage. A threshold's largest part is the energy to free an atom, which was checked by 24 elements' cohesive energies, without zero-point or spin–orbit terms. In r²SCAN those are a mean of 0.36 eV (6%) off, and the differences between elements 0.51 eV (25%), of which 94% have the right sign. The three thresholds meet the marks that were set beforehand, and those differences miss theirs, of 20%. Neither check has a surface of this sort, so it's unchecked.", "slab": "Al₅₆O₈₄, over 137 Å². The slab was cut from the bulk crystal, with 4 Al–O₃–Al layers, of which the lowest is held. Its back is bare and relaxed. Its lattice is r²SCAN+rVV10's, from our DFT code. Its free atoms were relaxed in r²SCAN in VASP, to a largest force of 0.03 eV/Å.", "threshold_in_r²SCAN": {"eV": 14.4, "between_eV": [14.29, 15.08], "found": "where the spare energy vanishes, by interpolation", "the_O_leaves_just_above_it_as": "O", "ratio_to_the_frozen_removal_energy": 1.53}, "the_kicked_atoms": {"about": "In r²SCAN, before the kick. Bonds are judged by distance, up to 1.25 times the covalent radii's sum, but none is counted between a compound's cations, and only one for an H on a non-metal. Bader's charges scatter by about 0.1 e between like atoms.", "kicked_mass_Da": 16.0, "depth_of_the_O_under_the_highest_atom_Å": 0.14, "bonds_to_the_rest_Å": {"O–Al": [1.69, 1.8, 1.89]}, "Bader_charges_e": {"the_kicked_O": -1.64, "mean_of_the_atoms_that_hold_it": {"Al": 2.49}}, "the_slab's_gap_on_these_k_points_eV": 5.41}, "frozen_removal_energy": {"about": "The energy to take the kicked atoms far away with every atom frozen, theirs and the slab's, as single points on the r²SCAN structure. The slab and the free atoms are each neutral, and each the lowest that a few starting spins led to. The other methods start from r²SCAN's electronic states, and only rVV10 has long-range dispersion. Nothing relaxes, so it's more than a desorption energy.", "eV": {"r²SCAN": 9.41, "r²SCAN+rVV10": 9.49, "PBEsol": 9.47, "RPBE": 8.45, "HSE06": 8.97}, "the_methods": "agree that it costs energy", "spread_eV": 1.04, "spread_%_of_r²SCAN's": 11.1, "moments_in_r²SCAN_μB": {"free O": 2, "the slab that is left": 0.0}}, "trials_in_r²SCAN": [{"kick_eV": 12.58, "outcome": "the O turned back", "after_fs": 121, "steps_calculated": 68, "highest_rise_Å": 3.32, "gained_by_changes_of_spin_state_eV": 0.04, "drift_of_the_total_energy_%_of_the_kick": 0.8}, {"kick_eV": 14.29, "outcome": "O comes clear, but would fall back", "after_fs": 118, "steps_calculated": 101, "highest_rise_Å": 5.16, "kinetic_energy_along_the_normal_eV": 0.32, "binding_that_remains_eV": 0.53, "spare_eV": -0.3, "drift_of_the_total_energy_%_of_the_kick": 0.6}, {"kick_eV": 15.08, "outcome": "O leaves", "after_fs": 77, "steps_calculated": 71, "highest_rise_Å": 4.76, "kinetic_energy_along_the_normal_eV": 1.89, "binding_that_remains_eV": 0.42, "spare_eV": 1.4, "gained_by_changes_of_spin_state_eV": 0.05, "drift_of_the_total_energy_%_of_the_kick": 0.5}, {"kick_eV": 16.24, "outcome": "O leaves", "after_fs": 59, "steps_calculated": 66, "highest_rise_Å": 4.26, "kinetic_energy_along_the_normal_eV": 3.13, "binding_that_remains_eV": 0.46, "spare_eV": 2.72, "drift_of_the_total_energy_%_of_the_kick": -0.3}, {"kick_eV": 20.96, "outcome": "O leaves", "after_fs": 40, "steps_calculated": 55, "highest_rise_Å": 3.72, "kinetic_energy_along_the_normal_eV": 6.33, "binding_that_remains_eV": 0.43, "spare_eV": 5.83, "gained_by_changes_of_spin_state_eV": 0.47, "drift_of_the_total_energy_%_of_the_kick": 0.3}], "the_slowest_flight_that_left": {"about": "In r²SCAN, after the kick of 15.08 eV. The rise, the kinetic energy and the pull are along the normal, for the centre of mass of the kicked atoms with any ligands that hung on them, less any that have broken away. Their moment is that within the PAW spheres, which hold only part of it.", "columns": ["fs", "rise_Å", "kinetic_energy_eV", "the_cell's_potential_energy_eV", "pull_back_eV_per_Å", "moment_μB"], "rows": [[6.21, 0.53, 5.68, 2.57, 1.17, 0.0], [12.51, 1.03, 4.77, 5.78, 2.23, 0.0], [19.26, 1.52, 4.09, 7.84, 0.32, 0.94], [26.87, 2.04, 3.7, 8.6, 1.03, 1.03], [35.14, 2.57, 3.12, 9.17, 1.08, 1.12], [42.84, 3.03, 2.68, 9.55, 0.84, 1.2], [52.49, 3.55, 2.31, 10.33, 0.57, 1.28], [61.26, 4.01, 2.1, 10.71, 0.39, 1.31], [71.9, 4.53, 1.94, 11.07, 0.3, 1.32]], "hardest_pull_eV_per_Å": 2.23, "at_a_rise_of_Å": 1.03, "as_O_comes_clear": {"angle_from_the_normal_deg": 34, "kinetic_energy_of_its_sideways_motion_eV": 0.84, "kinetic_energy_of_the_slab_eV": 1.37, "largest_move_of_an_atom_of_the_slab_Å": 0.99}}, "least_energy_of_a_particle_that_could_give_the_kick": {"about": "By the kinematics of one elastic head-on collision, from the r²SCAN threshold. They hold only for one direct hit from behind the atom, as by an electron that has crossed a thin foil, and aren't thresholds for a plasma's ions.", "an_ion_eV": {"He": 22.5, "Ne": 14.6, "Ar": 17.7, "Kr": 26.8, "Xe": 37.3}, "an_electron_keV": 96.2}, "tests_of_the_method": {"The frozen removal energy in r²SCAN on a shifted 2×2 mesh": {"eV": 9.43, "difference_eV": 0.02, "difference_%": 0.2}}, "structure": {"about": "In Å, with atoms counted from 0.", "cell": [[12.576, 0.0, 0.0], [-6.288, 10.891, 0.0], [0.0, 0.0, 20.8]], "symbols": ["Al", "Al", "Al", "Al", "Al", "Al", "Al", "O", "O", "O", "O", "O", "O", "O", "O", "O", "O", "O", "O", "O", "O", "O", "O", "O", "O", "O", "O", "O", "Al", "Al", "Al", "Al", "Al", "Al", "Al", "Al", "Al", "Al", "Al", "Al", "Al", "Al", "O", "O", "O", "O", "O", "O", "O", "O", "O", "O", "O", "O", "O", "O", "O", "O", "O", "O", "O", "O", "O", "Al", "Al", "Al", "Al", "Al", "Al", "Al", "Al", "Al", "Al", "Al", "Al", "Al", "Al", "O", "O", "O", "O", "O", "O", "O", "O", "O", "O", "O", "O", "O", "O", "O", "O", "O", "O", "O", "O", "O", "Al", "Al", "Al", "Al", "Al", "Al", "Al", "Al", "Al", "Al", "Al", "Al", "Al", "Al", "O", "O", "O", "O", "O", "O", "O", "O", "O", "O", "O", "O", "O", "O", "O", "O", "O", "O", "O", "O", "O", "Al", "Al", "Al", "Al", "Al", "Al", "Al"], "positions": [[0.001, 0.0, 2.0], [-0.897, 4.668, 2.0], [-1.796, 9.335, 2.0], [3.594, 3.112, 2.0], [2.696, 7.78, 2.0], [8.085, 1.556, 2.0], [7.187, 6.224, 2.0], [-3.37, 9.925, 2.137], [2.019, 3.702, 2.137], [1.121, 8.369, 2.137], [6.511, 2.146, 2.137], [5.612, 6.814, 2.137], [11.002, 0.59, 2.137], [-2.472, 5.258, 2.137], [3.871, 1.453, 2.137], [2.972, 6.121, 2.137], [2.074, 10.788, 2.137], [7.464, 4.565, 2.137], [6.565, 9.233, 2.137], [-0.621, 3.009, 2.137], [-1.519, 7.677, 2.137], [1.299, 1.069, 2.137], [0.401, 5.737, 2.137], [-0.498, 10.404, 2.137], [4.892, 4.181, 2.137], [3.994, 8.848, 2.137], [9.383, 2.625, 2.137], [-4.091, 7.293, 2.137], [0.899, 2.594, 3.002], [0.001, 7.261, 3.002], [5.39, 1.038, 3.002], [4.492, 5.705, 3.002], [3.594, 10.373, 3.002], [8.984, 4.149, 3.002], [-4.49, 8.817, 3.002], [2.696, 0.519, 3.282], [1.797, 5.187, 3.282], [0.899, 9.854, 3.282], [6.289, 3.631, 3.282], [5.391, 8.298, 3.282], [10.78, 2.075, 3.282], [-2.694, 6.742, 3.282], [0.611, 4.045, 4.281], [-0.287, 8.713, 4.281], [5.102, 2.49, 4.281], [4.204, 7.157, 4.281], [9.594, 0.934, 4.281], [8.696, 5.601, 4.281], [-4.778, 10.269, 4.281], [-0.214, 1.618, 4.281], [-1.112, 6.286, 4.281], [4.277, 0.062, 4.281], [3.379, 4.73, 4.281], [2.481, 9.397, 4.281], [7.87, 3.174, 4.281], [6.972, 7.842, 4.281], [2.301, 2.117, 4.281], [1.402, 6.784, 4.281], [6.792, 0.561, 4.281], [5.894, 5.229, 4.281], [4.995, 9.896, 4.281], [10.385, 3.673, 4.281], [-3.089, 8.34, 4.281], [0.001, 0.0, 5.177], [-0.897, 4.668, 5.177], [-1.795, 9.335, 5.177], [3.594, 3.112, 5.177], [2.695, 7.78, 5.177], [8.085, 1.557, 5.177], [7.187, 6.224, 5.177], [0.899, 2.593, 5.583], [0.001, 7.261, 5.583], [5.39, 1.038, 5.583], [4.493, 5.705, 5.582], [3.594, 10.373, 5.582], [8.984, 4.15, 5.582], [-4.49, 8.817, 5.583], [-0.61, 3.216, 6.478], [-1.508, 7.884, 6.478], [3.882, 1.66, 6.478], [2.984, 6.328, 6.478], [8.373, 0.104, 6.478], [7.475, 4.772, 6.478], [6.577, 9.44, 6.478], [1.114, 0.976, 6.478], [0.216, 5.643, 6.478], [-0.682, 10.311, 6.478], [4.708, 4.088, 6.478], [3.809, 8.755, 6.478], [9.199, 2.532, 6.478], [8.301, 7.199, 6.479], [-3.197, 9.812, 6.479], [2.193, 3.589, 6.478], [1.294, 8.256, 6.478], [6.684, 2.033, 6.478], [5.786, 6.701, 6.478], [11.175, 0.477, 6.479], [-2.299, 5.145, 6.478], [2.696, 0.519, 7.478], [1.798, 5.187, 7.477], [0.899, 9.854, 7.477], [6.289, 3.631, 7.478], [5.391, 8.298, 7.478], [10.78, 2.075, 7.477], [-2.694, 6.742, 7.478], [0.001, 0.001, 7.759], [-0.897, 4.668, 7.758], [-1.796, 9.336, 7.759], [3.594, 3.112, 7.758], [2.696, 7.78, 7.758], [8.085, 1.556, 7.758], [7.187, 6.224, 7.759], [2.474, 2.004, 8.623], [1.576, 6.671, 8.622], [6.965, 0.448, 8.623], [6.067, 5.116, 8.623], [5.169, 9.783, 8.623], [-2.017, 3.56, 8.622], [-2.915, 8.227, 8.623], [-4.767, 10.476, 8.623], [0.622, 4.252, 8.622], [-0.276, 8.92, 8.623], [5.114, 2.697, 8.622], [4.215, 7.364, 8.622], [9.605, 1.141, 8.622], [8.707, 5.808, 8.623], [-2.195, 10.86, 8.623], [3.194, 4.636, 8.622], [2.296, 9.304, 8.622], [7.686, 3.081, 8.622], [6.787, 7.748, 8.623], [-0.399, 1.525, 8.623], [-1.297, 6.192, 8.623], [0.899, 2.594, 8.765], [0.001, 7.261, 8.764], [5.391, 1.038, 8.763], [4.492, 5.705, 8.763], [3.593, 10.373, 8.76], [8.984, 4.15, 8.764], [-4.49, 8.817, 8.762]], "held_atoms": [0, 1, 2, 3, 4, 5, 6, 7, 8, 9, 10, 11, 12, 13, 14, 15, 16, 17, 18, 19, 20, 21, 22, 23, 24, 25, 26, 27, 28, 29, 30, 31, 32, 33, 34], "kicked_atoms": [112], "direction_of_the_kick": [-0.114, 0.757, 0.643], "moves_of_over_0.2_Å_by_the_end_of_the_trial_at_15.08_eV": {"Al 98": [0.0, -0.12, -0.25], "Al 105": [0.07, 0.3, 0.15], "O 112": [-1.03, 3.31, 4.76], "O 116": [0.1, 0.17, 0.05], "O 131": [0.35, 0.31, 0.04], "Al 133": [0.14, 0.35, 0.91], "Al 136": [0.04, 0.1, 0.19]}}, "run_times": ["r²SCAN relaxation in VASP (140 atoms): 306 s on 32 vCPUs (AMD EPYC).", "single point in VASP (r²SCAN), 8 runs (139 to 140 atoms): 142 to 489 s each on 32 vCPUs (AMD EPYC, Intel Xeon).", "single points of a free atom or molecule in VASP, in several spin states (r²SCAN) (1 atoms): 37 s on 16 vCPUs (AMD EPYC).", "a leg of a r²SCAN trajectory in VASP, 13 runs (140 atoms): 1,098 to 5,169 s each on 32 vCPUs (AMD EPYC, Intel Xeon).", "single points in VASP (r²SCAN, r²SCAN+rVV10, PBEsol, RPBE), 2 runs (139 to 140 atoms): 144 to 167 s each on 32 vCPUs (AMD EPYC).", "single points of a free atom or molecule in VASP, in several spin states (r²SCAN, r²SCAN+rVV10, PBEsol, RPBE) (1 atoms): 45 s on 16 vCPUs (AMD EPYC).", "r²SCAN single point in VASP, with Bader's charges by critic2 (140 atoms): 178 s on 32 vCPUs (AMD EPYC).", "single points in VASP (r²SCAN, HSE06), 2 runs (139 to 140 atoms): 626 to 819 s each on 32 vCPUs (AMD EPYC, Intel Xeon).", "single points of a free atom or molecule in VASP, in several spin states (r²SCAN, HSE06) (1 atoms): 55 s on 16 vCPUs (AMD EPYC)."]}